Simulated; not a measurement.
{"formula": "Ca3LaSi8", "space_group": "P-4m2", "property": "optical response and colour of a metal", "method": {"name": "r²SCAN", "program": "dft", "known_error": "In our tests on 21 metals, its reflectance near 633 nm missed the measured one by 4 percentage points in the median, but by 19 to 28 in copper, TiN and AuAl₂, and in an earlier test by 38 in VN."}, "notes": ["The spectrum is that of independent particles, without local fields or spin–orbit coupling. The free electrons' damping isn't calculated, but taken as 0.1 eV. The transitions between bands are smeared by 0.1 eV, and their lifetimes, which would smooth peaks and dips, are left out.", "A reflectance is a flat surface's at normal incidence, and the colour is that of its mirror reflection in daylight. They and ε are means over polarisations. The film is free-standing and has that mean ε, and the sunlight is AM1.5G. The sphere is far smaller than the wavelength, and a value for a range is a mean over photon energy. The dip is the lowest clear local minimum from 390 to 750 nm, and its place is only rough.", "r²SCAN misplaces the f levels of La, so the transitions from or to them are unreliable.", "The lowest plasmon is taken as the first energy at which ε₁ rises through zero with an ε₂ under 2, or under 5 if that zero is sharp. The strongest peak of energy loss can lie far higher. Over 8 eV ε₁ often grazes zero, so the plasmon can be many eV wide, and another zero could have counted. Its energy hasn't been tested against measurement."], "values": {"unscreened_plasma_energy_of_free_electrons_eV": 3.64, "least_unscreened_plasma_energy_over_polarisations_eV": 2.0, "polarisation_of_plasmon_and_onset": "across c", "lowest_plasmon_eV": 14.87, "interband_onset_eV": null, "reflectance_percent": {"450 nm": 44, "550 nm": 47, "633 nm": 52, "650 nm": 53}, "permittivity_at_633_nm": {"ε1": -1.5, "ε2": 15}, "dip_in_reflectance": {"wavelength_nm": 400, "reflectance_percent": 43}, "interband_ε2": {"0.5 eV": 47, "0.75 eV": 45, "1 eV": 36, "1.25 eV": 25, "1.5 eV": 21, "2 eV": 14, "3 eV": 12, "5 eV": 8.5}, "plasmonic_quality_−ε1/ε2_at_633_nm": 0.1, "colour_CIELAB": {"L*": 75, "a*": 3, "b*": 4, "C*": 5}, "sunlight_absorbed_by_an_opaque_piece_percent": 42, "daylight_through_a_10_nm_film_percent": 32, "width_of_hyperbolic_range_eV": 0.0, "absorption_of_a_small_sphere_in_water_um2_per_um3": {"400 to 700 nm": 19, "700 to 1350 nm": 5.7}, "mean_interband_ε2_from_800_to_2500_nm": 34}, "structure": {"cell": {"a": 4.319, "c": 13.467}, "sites": [["Ca", "1a", 0, 0, 0], ["Ca", "2g", 0, 0.5, 0.2465], ["La", "1c", 0.5, 0.5, 0.5], ["Si", "2e", 0, 0, 0.4142], ["Si", "2f", 0.5, 0.5, 0.0851], ["Si", "2g", 0, 0.5, 0.6667], ["Si", "2g", 0, 0.5, 0.837]], "relaxed_in": "r²SCAN", "starting_structure": "a calculated one from the Materials Project"}, "ground_state": {"method": "r²SCAN", "program": "dft", "energy_above_hull_meV_per_atom": 10, "magnetic_order": "none"}, "notes_on_the_results": {"notes": ["The free electrons' plasma energy is 3.64 eV (4.2 across c and 2.0 along c). The plasmon is given for light polarised across c, where the crystal conducts best. That polarisation's ε₁ first rises through zero at 2.34 eV, but with an ε₂ of 11 that is too damped to count as a plasmon. The lowest zero that is sharp, or has little loss, is the plasmon at 14.87 eV.", "For light polarised across c, the ε₂ of the transitions between bands is already over 1 at 0.3 eV, the lowest energy that is looked at, so no onset is given. A clear window, in which it stays under 1 just above the plasmon, is looked for only where the plasmon lies under 5 eV.", "At 633 nm, by axis, ε is −3.1 + 12i across c and 1.7 + 21i along c. Depending on the polarisation, it reflects 51% across c and 53% along c, a contrast of 2 points.", "The absorption of a small sphere of it in water has no strong, clear peak between 0.5 and 5 eV, but rises to 63 μm² per μm³ by 5 eV. The sphere's plasmon needs ε₁ near −3.5 and a small ε₂.", "From 0.3 eV, the lowest energy that is looked at, to 2.34 eV, ε₁ is negative for one polarisation and positive for another, and that is the widest of several such stretches. But to count as hyperbolic it has to be larger in size than ε₂ in both, and no such range is 0.05 eV wide. Within that stretch it comes nearest at 0.58 eV, where ε is −40 + 61i across c and 22 + 33i along c."]}, "run_times": {"this_property": ["r²SCAN single point with independent-particle optics (12 atoms, 256 k-points, 128-point k-mesh for the optics, 137 bands, k·p interpolation between the k-points): 90 s on 4 vCPUs (AMD EPYC)."]}}